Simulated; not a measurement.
{"film": "Cu", "face": "Cu(111)", "precursor": "Cu(hfac)2", "co_reactants": ["Al(CH3)3"], "abbreviations": {"Hhfac": "hexafluoroacetylacetone (enol), C5H2O2F6", "hfac": "hexafluoroacetylacetonate, C5HO2F6"}, "about": "A calculated cycle of thermal atomic layer deposition (ALD), in growth on one face of the film itself, so it says nothing of nucleation on another material. Its values are calculated, and use a measurement only where they say so. The precursor and the process may never have been tried, and volatility wasn't calculated. * marks an adsorbed species, (g) a gas and (s) a solid. Formulas show which atoms are joined, and no multiple bonds.", "caveat": "In rev-vdW-DF2's tests of this slab with Cl, CO and an adatom, a finer k-mesh than the energies' moved an energy of adsorption by up to 0.02 eV (1.4%), a wider cell (where the site was the same) by 0.03 eV (2.2%), and more held layers by 0.04 eV (3.0%), where the percentages are of those energies' mean size.", "series": ["Thermal ALD on Cu(111) with Al(CH3)3, in which the metal's precursor changes", "Thermal ALD on Cu(111) from Cu(hfac)2, in which the co-reactant changes", "Thermal ALD from Cu(hfac)2 and Al(CH3)3, in which the film or its face changes"], "conditions": "Cu(hfac)2 at 10 Pa for 2 s, then Al(CH3)3 at 100 Pa for 10 s, each followed by 5 s in vacuum. Single Al(CH3)3 units are in equilibrium with larger molecules, which are taken to land as such units with no barrier.", "method": {"slab": "The slab was cut from the crystal at rev-vdW-DF2's lattice (a = 3.608 Å), and is 6.2 Å thick, with its lowest 50% of atoms held.", "dft": "Plane-wave PAW DFT in our DFT code. Each adsorbed fragment and each step was calculated alone on a slab about 11 to 14 Å wide. Learned potentials proposed poses and paths, and rev-vdW-DF2 gave the structures and the adsorbates' harmonic vibrations. r²SCAN+rVV10, optB88-vdW and RPBE are single points on those. optB88-vdW is close kin to rev-vdW-DF2, so their agreement shows little. RPBE has no dispersion, and can leave a molecule unbound on those structures, which acts as a false barrier to its landing, so its kinetics means little for bulky precursors.", "network": "The steps were listed by rule: the loss of each ligand, the scissions of small fragments, chosen transfers of H and of ligands, and the ways to volatile products. A step outside that list may be faster. A metal complex or silane that any of our cycles doses is taken only in the pose in which it lands, even where a step makes it on the face. Some have a form that is lower by 0.2 to about 2 eV, so such a step can be far too slow. A larger ligand breaks down only by the one or two routes that a rough search with the learned potential PET-MAD found easiest, and takes H in one order. That choice matters: for one Ru precursor, adding other cycles' carbon fragments cut the growth 7 to 600 times, and the precursor's own deposition thousands of times. The co-reactant by itself runs on all this cycle's steps, which depend on the precursor's ligands, so its own deposit, and whether growth counts as self-limited, can differ greatly between cycles on one face.", "rates": "Harmonic transition-state theory, on the adsorbates' own modes less a saddle's lowest, with those under 50 cm⁻¹ raised to that, and ideal gases with their full entropy. There's no tunnelling, and equivalent paths count once. Diffusion and a molecule's landing in its adsorbed state are assumed to have no barrier. An atom joins or leaves a solid, with no barrier, as a bare adatom. On a flat face a lone one usually lies well above the solid, so the last ligand may leave more easily at a real step or island. A metal atom can also do so with one of the face's O, as at a kink, and in a further run with one halogen. Either can give etching, which may or may not be real. Where DFT's layers of a compound film's own elements, or of Al or Zn, gather into islands, atoms also pass straight between those and the solids, which can speed etching as well as growth, though a step's values are a lone adatom's. Other atoms first have to leave theirs.", "simulation": "Our own mean-field rate equations, with 15 sites a nm² and nothing fitted to measurements, ran from the clean face for up to 100 cycles. Residues can go on building up for thousands, so even a growth that isn't marked as still changing may later fall, or stop. By-products never return, one with a metal, Si or B but no C or H leaves no faster than its vapour pressure in that functional allows (where it isn't also a reactant, and the calculated solids and 100 Pa of O2 can make it up; RPBE's is often many powers of ten above the others', and can give false etching), and the face keeps its structure. In a cycle, residues stay on top and block the face, and a solid that their chemical potentials favour is only noted. The precursor was also run by itself, on the steps that all its cycles on this face share, and once more with its metal's carbides, nitrides, oxides and phosphides free to grow and one atomic layer of the film within reach. Any carbon of its own can also become graphite, with no barrier, in a third such run, and in no other. In those three its own O, and its N except on a nitride, are crowded as its other fragments are. No other solid has a surface of its own, so the model can miss the growth of an oxide that ends a real window. The cycles ended sooner only where they repeated exactly, or were very slow to integrate. Any others are marked as still changing if their deposit varied by over 5% plus 0.005 atoms a nm² in the last 30, unless they swing. A swing's mean can depend on the time steps. Bare foreign adatoms that are under 1e-20 a site name no solid, unless the face also holds islands of them, or bare carbon chains.", "crowding": "A fragment's binding weakens as in DFT's layers of it, or of one with the same two or more atoms other than H, and steeply beyond the densest, which a small cell can make too sharp for a large ligand. Any other, and NH3, is raised by the layer's spreading pressure times its van der Waals footprint, and if it's volatile by at most its binding. Any attraction in DFT's layers is left out, unless single atoms gather into islands. A gas with a calculated vapour pressure counts as volatile above 1e-4 Pa, a sharp switch that can itself start or stop the growth. Only this cycle's own layers lend their curves, so another cycle on this face may crowd the same fragment differently. A molecule that may lie on top of the layer takes almost no room, so one that evaporates slowly can pile up past a layer. A metal complex's saddle is raised as its reactants are, and any other by the mean of its two sides. There are no hydrogen bonds between unlike species, so NH3 and H2O are hindered too much. In 5678 of our rev-vdW-DF2 calculations of a fragment or a saddle in a layer of another, made after this rule was chosen, the mean rise was 0.52 eV, and 0.80 eV by this rule, whose mean error was 0.50 eV (77% of the rises' mean size). 40% of those layers were of O, CO, Cl or F, and 75% on pure metals. A full layer can jam, since a step's products need their whole size in it, which can give a false lack of growth. Growth can be very sensitive to those sizes: making one residue 7% smaller cut one cycle's a hundredfold, and giving fragments that differ only in H their own sizes, in place of one, moved some onsets by over 200 K, in several functionals alike. The model also assumes that H crowds only H, that bare metal atoms crowd only each other, that a co-reactant's own O, N, halogen, Si, B, Al or Zn species crowd only each other (but for O beside a halide or oxide precursor), and that all the rest crowd each other. In DFT's layers those groups do crowd each other. The assumption stands in for a real layer's defects and for reactions on top of it, so the groups' amounts can add up to more than a real face holds. One further run has a single group. Where a layer was calculated in two cells, and its lone fragment binds more strongly in the wider one than in the narrower, that gain is left out, as is any smaller repulsion."}, "checks_against_measurements": ["This model missed our pass mark against published processes (70% of each outcome right, and temperatures within 50 K, better than guessing their median and 75% in order). So did an earlier version, whose cases guided its changes. It ran at its own doses, on flat faces, and is fitted to no case, but wasn't built blind to any. Growth counted, self-limited or not, at any temperature that the paper tried, unless one foreign solid stayed favoured. The figures are rev-vdW-DF2's. Its new cases are too few for a pass. Of 6 processes that grew the metal, it grew it in 3, but all of those are just old cases with one more dose. In 6 that grew an oxide or a nitride, it grew no metal, but nothing else either. For 7 precursors, its temperatures of decomposition were a mean 219 K from the published ones (42% of the absolute temperature; +162 K with its sign), or 120 K (23%; +40 K) if their carbon can become graphite, against 85 K for guessing their median. Many of the published ones are only upper bounds, and one is disputed. On the old cases, which are no test of the changes, it grew the metal in 19 of the 24 that did (RPBE in 4, and rev-vdW-DF2 in 2 if every adsorbate crowds every other), and wrongly in 3 of the 11 that didn't. It was off by 78 K (16%; +58 K) in 18 lowest reported temperatures of growth, against 47 K for guessing, and by 267 K (50%; +255 K) in 8 of decomposition, or 126 K (24%; +37 K) with graphite, against 86 K. Temperatures outside 50 to 650 °C count as those ends, and without graphite 9 of the 15 precursors didn't decompose below 650 °C. Most of the processes that grew the metal burn the ligands of Ru, Rh or Ir, and none confirms the model's growth from a chloride, or of a silicide or an aluminide.", "The model also missed our pass mark on published processes for Co, Cu, Ni, Pt, W and four nitrides, with no silicide or aluminide among them. They were listed beforehand, but the model was then changed after runs on closely related cycles, and a few weren't calculated. In rev-vdW-DF2 it grew the metal in 13 of 15 that did (7 if every adsorbate crowds every other, and 4 in RPBE), though two of those were only a Cu precursor's own decomposition. The count stayed at 13 until more of nitrogen's steps were added, which made it 14, but that came after these results had been seen, so the gain is no test. It grew the metal in just 2 of 12 more that had been set aside as poorer tests. It grew a conducting nitride in 2 of 10 that did, and only from 450 °C. Of 28 that gave an oxide, another nitride or nothing, it wrongly grew the conductor in 11 (4 with that crowding), and nothing in 14. With O₂ or O₃ as the only co-reactant, all 12 processes of Co, Cu, Ni and W really gave oxides, but it gave the metal in 7. It was off by a mean 122 K (23% of the absolute temperature; +89 K with its sign) in 11 lowest reported temperatures of growth, most of all on the nitrides, against 79 K for guessing their median. In 11 temperatures of decomposition, many only bounds and none on Cu or Ni, it was off by 264 K (51%; +264 K), or 135 K (26%; +84 K) with graphite, against 66 K. Those figures count as 650 °C the 2 that didn't grow below that, and the 7 that didn't decompose (1 with graphite).", "Against the tabulated enthalpies of 26 whole reactions of 12 precursors (halides, carbonyls and RuO₄), for each molecule of precursor, the mean absolute error was 1.57 eV (47% of the mean size) in rev-vdW-DF2, 1.59 (47%) in r²SCAN+rVV10, 1.94 (57%) in optB88-vdW and 1.76 (52%) in RPBE. Every one was too far uphill in every method, so the methods' spread doesn't show this error. VASP repeated three of them in all but RPBE, and was a further 0.05 to 0.36 eV uphill (2% to 13% of the error). In rev-vdW-DF2, 93 differences between them of over 0.3 eV (5.1 on average) were 15% off, and 95% had the right sign. So rev-vdW-DF2 missed our pass mark (0.5 eV and 15%). For 3 that burn two precursors' ligands, the mean absolute error was 5.53 eV (8.9% of the mean size) in rev-vdW-DF2, 4.46 (7.1%) in r²SCAN+rVV10, 5.67 (9.1%) in optB88-vdW and 4.88 (7.8%) in RPBE. So rev-vdW-DF2 missed our pass mark (the same).", "Against 15 barriers of small molecules on Ru, Rh, Ir and NiAl, derived from measurements (three are those of functionals that match molecular beams, one of them RPBE), the mean absolute error was 0.41 eV (46% of the mean size) in rev-vdW-DF2, 0.50 (55%) in r²SCAN+rVV10, 0.35 (39%) in optB88-vdW and 0.16 (18%) in RPBE. On average rev-vdW-DF2 put the 7 from the gas 0.56 eV (77%) too low, the 5 splittings on the surface 0.29 eV (31%) too low and the 3 recombinations 0.28 eV (22%) too high. In rev-vdW-DF2, 29 differences between them of over 0.2 eV (0.87 on average) were 58% off, and 86% had the right sign. So rev-vdW-DF2 missed our pass mark (0.2 eV and 25%, with differences under 50% off and 85% right in sign). RPBE met it. Trends between faces are barely tested. No measured case had a halogen, a precursor or a large ligand, or was on Mo or a silicide.", "Against 9 binding energies of H, O and small molecules on Ru, Rh and Ir, derived from measurements, the mean absolute error was 0.33 eV (29% of the mean size) in rev-vdW-DF2, 0.49 (43%) in r²SCAN+rVV10, 0.33 (29%) in optB88-vdW and 0.29 (25%) in RPBE. In rev-vdW-DF2, all of them were too strong. RPBE's error is mostly that of NH₃ and two alkanes, which it binds too weakly or not at all. In rev-vdW-DF2, 7 differences between them of over 0.2 eV (0.61 on average) were 25% off, and 100% had the right sign. So rev-vdW-DF2 missed our pass mark (0.2 eV and 25%, with differences under 50% off and 85% right in sign). Trends between faces are barely tested. No measured case had a halogen, a precursor or a large ligand, or was on Mo or a compound."], "this_network": {"fragments": 79, "steps": {"with a saddle": 107, "with an estimated top": 3, "dropped, since a fragment of theirs falls apart by itself": 1}, "layers": 14}, "how_steps_are_given": "Each functional's list is the reaction energy and the barrier (electronic, in eV), and log10 of the rate constant per second at 200, 300 and 400 °C. All are for the bare face, and count from reactants that lie apart, so crowding changes them. A rate is the constant times each reactant's coverage, and a landing's is for one site at its dose's pressure. The bonds and the prefactor are rev-vdW-DF2's, and the prefactor goes with the electronic barrier at 300 °C. The lists of fastest steps rank only scissions, chosen transfers and desorption, and not additions or most other reverse steps, which may be faster.", "cycle": {"simulation": "rev-vdW-DF2's at 300 °C", "outcome": "self-limited growth, with solid C favoured", "its last cycle's balance for each Cu atom, to two figures, without traces but with side reactions, which an endless supply of gas can make huge": "Cu(hfac)2(g) + 2 Al(CH3)3(g) → Cu(s) + 2 Al(hfac)(CH3)2(g) + 2 CH3(g)", "route": "One closed route along that cycle's net flows, for one unit of Cu. Others run beside it, so its net reaction needn't be the balance.", "net": {"reaction": "Cu(hfac)2(g) + 2 Al(CH3)3(g) → Cu(s) + 2 Al(hfac)(CH3)2(g) + 2 CH3(g)", "electronic energy, and free energy at 200, 300 and 400 °C with each gas at 1 bar, in eV": {"rev-vdW-DF2": [-1.33, -2.01, -2.12, -2.24], "r²SCAN+rVV10": [-1.66, -2.34, -2.46, -2.58], "optB88-vdW": [-1.43, -2.11, -2.23, -2.35], "RPBE": [-1.02, -1.7, -1.82, -1.94]}, "agreement": "The functionals agree on the sign at 300 °C, where they differ by up to 0.64 eV, or 30% of its mean size.", "by_other_methods": {"about": "Enthalpy at 298 K, partly from measurement. The gases and the solid's free atoms are in each method, in Gaussians, with rev-vdW-DF2's vibrations. The atoms condense by their elements' measured enthalpies of sublimation (CRC Handbook, 2000), and a compound forms from its elements in rev-vdW-DF2. It has no spin–orbit coupling, whose lowering of a heavy atom would put deposition further downhill. No rate or simulation uses it. Against the tabulated enthalpies of 12 reductions of gaseous halides and oxides by H₂, the mean absolute error was 0.46 eV (20% of the mean size) in ωB97M-V, 0.55 (23%) in ωB97M(2) and 0.35 (15%) in CCSD(T). So ωB97M-V missed our pass mark (0.5 eV and 15%). On the 26 reactions by which the slabs' methods were checked, the mean absolute error was 0.72 eV (21% of the mean size) in ωB97M-V, 0.85 (25%) in ωB97M(2) and 0.32 (9.4%) in CCSD(T). On the 3 that burn ligands, the mean absolute error was 1.68 eV (2.7% of the mean size) in ωB97M-V, 1.68 (2.7%) in ωB97M(2) and 0.32 (2.1%) in CCSD(T) (on the 1 that gave a value). No scored case had Rh or Ir.", "enthalpy_at_25_°C_eV": {"ωB97M-V": -1.33, "ωB97M(2)": -1.37}}}, "doses": [{"dose": "Cu(hfac)2", "sum": "Cu(hfac)2(g) + 2 Al* → Cu(s) + 2 Al(hfac)*", "steps": [{"step": "Cu(hfac)2(g) → Cu(hfac)2*", "rev-vdW-DF2": [-1.65, 0.0, 3.6, 3.5, 3.5], "r²SCAN+rVV10": [-2.08, 0.0, 3.6, 3.5, 3.5], "optB88-vdW": [-2.04, 0.0, 3.6, 3.5, 3.5], "RPBE": [0.42, 0.42, -5.9, -4.9, -4.2]}, {"step": "Cu(hfac)2* → Cu(hfac)* + hfac*", "rev-vdW-DF2": [0.04, 0.1, 11.5, 11.7, 11.9], "r²SCAN+rVV10": [-0.01, 0.11, 11.4, 11.6, 11.8], "optB88-vdW": [0.16, 0.16, 11.6, 11.8, 11.9], "RPBE": [-0.17, 0.04, 12.1, 12.2, 12.3], "bonds_at_the_saddle": "Cu–O 2.46 Å", "log10_prefactor": 12.6}, {"step": "Cu(hfac)* → Cu* + hfac*", "rev-vdW-DF2": [0.62, 0.69, 5.7, 7.0, 7.9], "r²SCAN+rVV10": [0.56, 0.67, 5.9, 7.1, 8.0], "optB88-vdW": [0.59, 0.63, 6.4, 7.5, 8.3], "RPBE": [1.07, 1.07, 1.6, 3.6, 5.0], "bonds_at_the_saddle": "Cu–O 3.89 Å", "log10_prefactor": 13.0}, {"step": "Al* + hfac* → Al(hfac)*", "times": "2", "rev-vdW-DF2": [-2.15, 0.0, 13.0, 13.1, 13.0], "r²SCAN+rVV10": [-1.99, 0.09, 11.5, 11.7, 11.8], "optB88-vdW": [-2.09, 0.0, 13.0, 13.1, 13.1], "RPBE": [-2.89, 0.0, 13.0, 13.1, 13.1], "bonds_at_the_saddle": "Al–O 3.04 Å", "log10_prefactor": 13.1}, {"step": "Cu* → Cu(s)", "reaction_energy_eV": {"rev-vdW-DF2": -0.81, "r²SCAN+rVV10": -0.97, "optB88-vdW": -0.76, "RPBE": -0.7}}]}, {"dose": "Al(CH3)3", "sum": "2 Al(hfac)* + 2 Al(CH3)3(g) → 2 Al(hfac)(CH3)2(g) + 2 Al* + 2 CH3(g)", "steps": [{"step": "Al(CH3)3(g) → Al(CH3)3*", "times": "2", "rev-vdW-DF2": [-0.78, 0.0, 5.0, 4.9, 4.9], "r²SCAN+rVV10": [-1.11, 0.0, 5.0, 4.9, 4.9], "optB88-vdW": [-0.85, 0.0, 5.0, 4.9, 4.9], "RPBE": [0.27, 0.27, -1.9, -1.2, -0.7]}, {"step": "Al(CH3)3* → Al(CH3)2* + CH3*", "times": "2", "note": "Its top isn't a converged saddle, but is held where a learned potential's was.", "rev-vdW-DF2": [0.06, 0.23, 10.6, 11.0, 11.3], "r²SCAN+rVV10": [-0.01, 0.21, 10.8, 11.2, 11.5], "optB88-vdW": [0.16, 0.3, 9.9, 10.5, 10.8], "RPBE": [0.05, 0.25, 10.4, 10.9, 11.2], "log10_prefactor": 13.1}, {"step": "Al(CH3)2* → Al(CH3)* + CH3*", "times": "2", "rev-vdW-DF2": [0.26, 0.53, 5.8, 6.8, 7.5], "r²SCAN+rVV10": [0.1, 0.47, 6.5, 7.4, 8.0], "optB88-vdW": [0.38, 0.59, 5.2, 6.3, 7.1], "RPBE": [0.44, 0.68, 4.3, 5.6, 6.5], "bonds_at_the_saddle": "Al–C 2.88 Å", "log10_prefactor": 11.5}, {"step": "Al(CH3)* → Al* + CH3*", "times": "2", "rev-vdW-DF2": [1.15, 1.47, -3.0, -0.3, 1.6], "r²SCAN+rVV10": [1.11, 1.59, -4.2, -1.3, 0.7], "optB88-vdW": [1.22, 1.49, -3.1, -0.4, 1.5], "RPBE": [1.59, 1.8, -6.4, -3.1, -0.8], "bonds_at_the_saddle": "Al–C 2.66 Å", "log10_prefactor": 12.7}, {"step": "Al(hfac)* + CH3* → Al(hfac)(CH3)*", "times": "2", "rev-vdW-DF2": [-0.69, 0.22, 10.1, 10.6, 10.9], "r²SCAN+rVV10": [-0.65, 0.29, 9.4, 9.9, 10.3], "optB88-vdW": [-0.89, 0.17, 10.7, 11.0, 11.2], "RPBE": [-0.43, 0.29, 9.4, 10.0, 10.4], "bonds_at_the_saddle": "Al–C 2.79 Å", "log10_prefactor": 12.5}, {"step": "Al(hfac)(CH3)* + CH3* → Al(hfac)(CH3)2*", "times": "2", "rev-vdW-DF2": [0.15, 0.73, 4.0, 5.3, 6.2], "r²SCAN+rVV10": [0.43, 0.58, 5.5, 6.6, 7.3], "optB88-vdW": [0.02, 0.7, 4.3, 5.5, 6.4], "RPBE": [-0.5, 1.37, -2.8, -0.3, 1.4], "bonds_at_the_saddle": "Al–C 2.39 Å", "log10_prefactor": 11.7}, {"step": "Al(hfac)(CH3)2* → Al(hfac)(CH3)2(g)", "times": "2", "rev-vdW-DF2": [0.59, 0.59, 11.8, 12.7, 13.1], "r²SCAN+rVV10": [0.83, 0.83, 9.2, 10.6, 11.6], "optB88-vdW": [0.82, 0.82, 9.4, 10.7, 11.7], "RPBE": [-0.41, 0.0, 13.0, 13.1, 13.1], "log10_prefactor": 17.9}, {"step": "CH3* → CH3(g)", "times": "2", "rev-vdW-DF2": [1.63, 1.63, -0.2, 2.6, 4.5], "r²SCAN+rVV10": [1.7, 1.7, -0.9, 2.0, 4.1], "optB88-vdW": [1.55, 1.55, 0.6, 3.3, 5.1], "RPBE": [1.05, 1.05, 5.9, 7.7, 8.9], "log10_prefactor": 16.9}]}]}, "competing_reactions": {"fastest_steps_of_each_reactant_and_ligand": {"Cu(hfac)2*": [{"step": "Cu(hfac)2* → Cu(hfac)* + hfac*", "values": "as above"}, {"step": "Cu(hfac)2* + H* → Cu(hfac)* + Hhfac*", "rev-vdW-DF2": [0.15, 5.1, 6.6, 7.7], "r²SCAN+rVV10": [0.53, 1.07, 2.7, 4.6, 6.0], "optB88-vdW": [0.25, 0.87, 4.8, 6.3, 7.4], "RPBE": [-0.54, 0.67, 6.9, 8.1, 8.9], "bonds_at_the_saddle": "Cu–O 2.40 Å, O–H 1.35 Å", "log10_prefactor": 14.0}, {"step": "Cu(hfac)2* → Cu(CF3C(O)CC(CF3)O)(hfac)* + H*", "rev-vdW-DF2": [0.36, 1.22, 1.7, 3.6, 5.0], "r²SCAN+rVV10": [0.08, 1.09, 3.0, 4.7, 5.9], "optB88-vdW": [0.46, 1.32, 0.6, 2.7, 4.2], "RPBE": [0.94, 1.64, -2.8, -0.1, 1.8], "bonds_at_the_saddle": "C–H 1.66 Å", "log10_prefactor": 14.3}, {"step": "Cu(hfac)2* → Cu(hfac)2(g)", "rev-vdW-DF2": [1.65, 1.65, 0.3, 3.3, 5.3], "r²SCAN+rVV10": [2.08, 2.08, -4.2, -0.5, 2.1], "optB88-vdW": [2.04, 2.04, -3.8, -0.1, 2.4], "RPBE": [-0.42, 0.0, 13.0, 13.1, 13.1], "log10_prefactor": 17.8}], "Al(CH3)3*": [{"step": "Al(CH3)3* → Al(CH3)2* + CH3*", "values": "as above"}, {"step": "Al(CH3)3* → Al(CH3)3(g)", "rev-vdW-DF2": [0.78, 0.78, 8.6, 9.9, 10.8], "r²SCAN+rVV10": [1.11, 1.11, 5.1, 7.1, 8.4], "optB88-vdW": [0.85, 0.85, 7.9, 9.3, 10.3], "RPBE": [-0.27, 0.0, 13.0, 13.1, 13.1], "log10_prefactor": 16.8}], "hfac*": [{"step": "hfac* → CF2C(O)CHC(CF3)O* + F*", "rev-vdW-DF2": [0.14, 0.92, 3.3, 4.9, 6.0], "r²SCAN+rVV10": [-0.16, 0.85, 4.0, 5.5, 6.5], "optB88-vdW": [0.12, 0.87, 3.8, 5.3, 6.4], "RPBE": [0.69, 1.33, -1.2, 1.2, 2.9], "bonds_at_the_saddle": "C–F 1.93 Å", "log10_prefactor": 13.0}, {"step": "hfac* → CF3C(O)CC(CF3)O* + H*", "rev-vdW-DF2": [0.37, 1.15, 1.7, 3.6, 4.9], "r²SCAN+rVV10": [0.22, 1.15, 1.8, 3.6, 4.9], "optB88-vdW": [0.46, 1.26, 0.6, 2.6, 4.1], "RPBE": [0.62, 1.3, 0.2, 2.3, 3.8], "bonds_at_the_saddle": "C–H 1.70 Å", "log10_prefactor": 13.7}], "CH3*": [{"step": "CH3* → CH3(g)", "values": "as above"}, {"step": "CH3* → CH2* + H*", "rev-vdW-DF2": [0.78, 1.39, -0.8, 1.6, 3.2], "r²SCAN+rVV10": [0.71, 1.39, -0.8, 1.5, 3.2], "optB88-vdW": [0.83, 1.44, -1.3, 1.1, 2.8], "RPBE": [0.87, 1.47, -1.6, 0.9, 2.6], "bonds_at_the_saddle": "C–H 2.09 Å", "log10_prefactor": 13.8}]}, "the_precursor_alone": {"about": "One dose and purge of the precursor on the clean face at 400 °C, in rev-vdW-DF2's simulation.", "gases_given_off_less_taken_up_per_nm2": {"Cu(hfac)2(g)": -2.0, "HF(g)": 1.2, "Hhfac(g)": 1.1, "C2H2(g)": 0.13, "H2(g)": 0.056, "C2H4(g)": 0.018}, "left_on_each_nm2": {"CF3C(O)CC(CF3)O*": 2.5, "F*": 0.67, "CCO*": 0.62}, "one_of_its_routes": "Cu(hfac)2(g) → Cu(s) + Hhfac(g) + CF3C(O)CC(CF3)O*", "steps": [{"step": "Cu(hfac)2(g) → Cu(hfac)2*", "values": "as above"}, {"step": "Cu(hfac)2* → Cu(hfac)* + hfac*", "values": "as above"}, {"step": "Cu(hfac)* → Cu* + hfac*", "values": "as above"}, {"step": "hfac* → CF3C(O)CC(CF3)O* + H*", "values": "as above"}, {"step": "hfac* + H* → Hhfac*", "rev-vdW-DF2": [0.1, 0.88, 4.4, 6.0, 7.1], "r²SCAN+rVV10": [0.54, 1.17, 1.4, 3.5, 5.0], "optB88-vdW": [0.1, 0.91, 4.1, 5.8, 6.9], "RPBE": [-0.38, 0.68, 6.5, 7.8, 8.6], "bonds_at_the_saddle": "O–H 1.37 Å", "log10_prefactor": 13.7}, {"step": "Hhfac* → Hhfac(g)", "rev-vdW-DF2": [0.47, 0.47, 12.9, 13.1, 13.1], "r²SCAN+rVV10": [0.67, 0.67, 10.7, 11.8, 12.5], "optB88-vdW": [0.66, 0.66, 10.8, 11.9, 12.6], "RPBE": [-0.35, 0.0, 13.0, 13.1, 13.1], "log10_prefactor": 17.2}, {"step": "Cu* → Cu(s)", "values": "as above"}]}, "by_thermodynamics": {"about": "Each reactant's most favourable overall reaction by itself or with the film, whatever its rate, among the calculated solids and this network's gases, by rev-vdW-DF2's free energy at 300 °C.", "Cu(hfac)2": {"reaction": "4 Cu(s) + Cu(hfac)2(g) → 5 CuF2(s) + 8 C(s) + 2 CO2(g) + 2 HF(g)", "electronic energy, and free energy at 200, 300 and 400 °C with each gas at 1 bar, in eV": {"rev-vdW-DF2": [-5.39, -7.35, -7.71, -8.06], "r²SCAN+rVV10": [-7.94, -9.89, -10.25, -10.61], "optB88-vdW": [-6.79, -8.75, -9.11, -9.46], "RPBE": [-3.96, -5.91, -6.27, -6.63]}, "agreement": "The functionals agree on the sign at 300 °C, where they differ by up to 3.98 eV, or 48% of its mean size."}, "Al(CH3)3": {"reaction": "3 Cu(s) + Al(CH3)3(g) → Cu3Al(s) + 3/4 C(s) + 9/4 CH4(g)", "electronic energy, and free energy at 200, 300 and 400 °C with each gas at 1 bar, in eV": {"rev-vdW-DF2": [-2.03, -2.38, -2.45, -2.52], "r²SCAN+rVV10": [-2.12, -2.47, -2.55, -2.61], "optB88-vdW": [-1.83, -2.18, -2.25, -2.32], "RPBE": [-1.89, -2.24, -2.31, -2.38]}, "agreement": "The functionals agree on the sign at 300 °C, where they differ by up to 0.30 eV, or 13% of its mean size."}}, "decomposition_in_the_gas": {"method": "Single points in Gaussian bases in our DFT code, on PBE0-D3(BJ) structures, for the single steps that a search with the learned potential OrbMol-v2 found likeliest. Saddles have transition-state theory's rates, and bonds that break without one a ceiling, from rejoining at every collision. The rates are for 10 Pa of the vapour in 100 Pa of N2, and are forward ones alone, so less is lost where the products rejoin. Surfaces, chains and routes of several steps aren't counted, and can be far faster. Against 5 measured rates of silanes' and aluminium alkyls' eliminations at high pressure, the rates were off by a mean factor of 18.1 in ωB97M-V, 19.8 in PBE0-D3(BJ) and 86.0 in r²SCAN-D4. As free-energy barriers, in ωB97M-V, 8 differences between them of over 0.2 eV (0.68 on average) were 29% off, and 100% had the right sign. So ωB97M-V missed our pass mark (tenfold, with differences under 50% off and 85% right in sign). No transition metal's rate was checked, nor the slowing at low pressure. These rates aren't in the simulation.", "Cu(hfac)2": {"fastest_at_400_°C": "Cu(hfac)2 → Cu(hfac) + hfac", "log10 of a ceiling on the calculated channels' forward rate per second at 200, 300 and 400 °C": {"ωB97M-V": [-12.0, -6.1, -2.0], "PBE0-D3(BJ)": [-12.3, -6.5, -2.4], "r²SCAN-D4": [-9.9, -5.6, -2.3], "ωB97M(2)": [-8.6, -3.4, 0.3]}}, "Al(CH3)3": {"fastest_at_400_°C": "Al(CH3)3 → Al(CH3)2 + CH3", "log10 of a ceiling on the calculated channels' forward rate per second at 200, 300 and 400 °C": {"ωB97M-V": [-21.6, -14.8, -9.9], "PBE0-D3(BJ)": [-18.9, -12.6, -8.1], "r²SCAN-D4": [-17.6, -11.4, -7.1], "ωB97M(2)": [-21.1, -14.3, -9.6], "CCSD(T)": [-20.3, -13.7, -9.0]}}}}, "simulated_growth": {"about": "Simulated every 25 °C. Growth is the metal's atoms a nm² in the last cycle, and counts from 0.15. It's unlimited, as in chemical vapour deposition, if it's over 30 or if a dose of the precursor by itself still deposits over a quarter as much after 200 to 1,900 s of it, on the shared steps, which lack any traps or routes that this cycle's add. That deposit may then still be changing, by tenfold or more. What one reactant deposits otherwise is named at about that share, and etching is a net loss of the metal. Such rates assume an endless supply of gas. Self-limited growth needn't be saturated, since the cycle may clear the residues that stop a reactant by itself. A window is where growth is self-limited, the metal's share of the deposit is within 9 at.% of the film's, the precursor doesn't go on depositing with its residues, and no foreign solid is named. One is named only if it's favoured at the end of every dose (in unlimited growth, of the precursor's), among the elements and the incomplete set of compounds, nearly all binary, that were calculated. The face also has to hold over one atom a nm² of each of its foreign elements, even if only in whole ligands, so a solid may be favoured within a window too. Of several, the one that gains most for each of its atoms is named, though another may be more stable. Where the cycles swing, and no solid passes that test in all of them, one that passes it in over half of them is named. Wherever growth passed those tests as self-limited, up to five cycles were also run with the precursor's dose 100 times as long, and likewise with that of any co-reactant with Al or Zn. The precursor's part of a deposit is its metal, and that co-reactant's is all the rest. Unless that part was then under 4.5 atoms a nm², or under 7.5 times the usual growth, whole runs followed with the dose 10 and 100 times as long, and one that swings gives its mean. A rise from one length to the next is steep if each usual dose's length adds over 0.15 atoms a nm², and over a quarter of the usual growth. Growth doesn't count as self-limited where that part passes 45 atoms a nm² (80 for the precursor on a metal, with a co-reactant of Si or B, or with one of Al or Zn where the precursor alone deposits under 0.15) with or after a steep rise, even if it then levels off. Where the hundredfold dose gave under 45, but over 13.5 and over 22.5 times the usual growth, a dose 1,000 times as long was run too, which counts only if its own rise is steep. All those runs start from the clean face, which a longer dose can poison sooner, so a rise can be missed. The amounts are given up to 400 °C, and not for the further runs. All four functionals put every checked deposition from a halide, a carbonyl or RuO4 too far uphill, by about half of its enthalpy's mean size, so a lack of growth, or etching, may be false even where they agree.", "doubt": "As the precursor lands, a ligand already lets go of much of its hold on the metal, so its binding includes that, and its first barriers aren't those of the whole molecule. Whether a search finds such a form is partly chance, and can make similar precursors' binding differ by over 2 eV. The precursor's carbon has no sink in the model's main runs, so any that stays shuts the face, and limits the growth by assumption. A lack of deposition by the precursor alone, or a window's upper end, is therefore no sign that it's stable. In the other limit, if its carbon can also become graphite with no barrier, which may be too easy, the precursor alone still stops up to 650 °C in rev-vdW-DF2. Other residues, or fragments that don't reach bare C, can still shut the face, so that is no sign of stability either. ", "rev-vdW-DF2": {"outcomes": {"50 to 100 °C": "no growth of Cu", "125 to 200 °C": "no growth of Cu, with solid C favoured", "225 to 350 °C": "self-limited growth, with solid C favoured", "375 to 425 °C": "no growth of Cu, with solid C favoured; the co-reactant by itself, from the clean face, goes on depositing its own metal", "450 to 475 °C": "growth, off the film's composition, with solid C favoured; the co-reactant by itself, from the clean face, goes on depositing its own metal", "500 °C": "the cycles deposit an excess of the co-reactant's metal, with solid C favoured; the co-reactant by itself, from the clean face, goes on depositing its own metal", "525 to 650 °C": "the cycles deposit an excess of the co-reactant's metal, off the film's composition, with solid C favoured; the co-reactant by itself, from the clean face, goes on depositing its own metal"}, "°C": [100, 150, 200, 250, 300, 350, 400], "Cu in a cycle": [0.0068, 0.049, 0.15, 0.58, 1.3, 2.5, 0], "Al in a cycle": [0, 0, 0, 0, 0, 0, 0.03], "Cu from the precursor alone, with no sink for its carbon": [0, 0, 0, 0, 0, 0, 0], "Cu from the precursor alone, if its residues can form solids, and its carbon graphite, with no barrier": [0, 0, 0, 0, 0, 0, 0], "atoms from Al(CH3)3 alone, in one dose after a long exposure of the clean face": [0, 0, 0, 0, 0.03, 0.41, 3.9], "atoms a nm² in a cycle with longer doses of Al(CH3)3": {"350 °C": {"times as long": [1, 10, 100], "Cu": [2.5, 2.7, 2.9], "Al": [0, 1.8, 33]}}, "still_changing_in_the_last_cycle": "400 to 425 °C", "earlier_cycles_that_did_grow_where_the_last_doesn't,_if_ten_or_more": {"200 °C": 88}, "where_the_layer_swings_from_cycle_to_cycle_so_that_the_last_ones'_mean_is_given": "450 to 575 °C", "C left in broken ligands by its first dose": [3.1, 10, 14, 14, 14, 14, 14], "at_200_°C_where_the_cycles_give_no_growth": {"left_on_each_nm2": {"CF3C(O)CC(CF3)O*": 2.7, "Al(CH3)*": 0.28, "C2*": 0.096, "CCO*": 0.093}, "most_limiting_step": "CH3* → CH3(g), in the dose and purge of Al(CH3)3. Its barrier on the bare face is 1.63 eV. Made ten times faster both ways, it raises the growth a few cycles later from 0.15 to 0.44, the most of 4 tried that pile up no residue. Over the last 20 of 200 more cycles the mean growth is 0.44 with that haste, and 0.15 without."}}, "r²SCAN+rVV10": {"outcomes": {"50 to 75 °C": "no growth of Cu", "100 °C": "no growth of Cu, with solid C favoured", "125 to 200 °C": "self-limited growth, with solid C favoured", "225 to 250 °C": "no growth of Cu, with solid C favoured", "275 to 375 °C": "growth, off the film's composition, with solid C favoured; the co-reactant by itself, from the clean face, goes on depositing its own metal", "400 °C": "the cycles deposit an excess of the co-reactant's metal, with solid C favoured; the co-reactant by itself, from the clean face, goes on depositing its own metal", "425 to 650 °C": "the cycles deposit an excess of the co-reactant's metal, off the film's composition, with solid C favoured; the co-reactant by itself, from the clean face, goes on depositing its own metal"}, "°C": [100, 150, 200, 250, 300, 350, 400], "Cu in a cycle": [0.072, 0.7, 2.0, 0.073, 0.71, 2.5, 0.09], "Al in a cycle": [0, 0, 0, 0, 0.21, 5.4, 41], "Cu from the precursor alone, with no sink for its carbon": [0, 0, 0, 0, 0, 0, 0], "Cu from the precursor alone, if its residues can form solids, and its carbon graphite, with no barrier": [0, 0, 0, 0, 0, 0, 0], "atoms from Al(CH3)3 alone, in one dose after a long exposure of the clean face": [0, 0, 0, 0.067, 0.99, 10, 71], "still_changing_in_the_last_cycle": "75 and 375 to 400 °C", "earlier_cycles_that_did_grow_where_the_last_doesn't,_if_ten_or_more": {"75 °C": 25, "100 °C": 15, "250 °C": 55}, "where_the_layer_swings_from_cycle_to_cycle_so_that_the_last_ones'_mean_is_given": "425 to 500 °C", "C left in broken ligands by its first dose": [3.9, 11, 14, 14, 12, 11, 10], "at_100_°C_where_the_cycles_give_no_growth": {"left_on_each_nm2": {"CF3C(O)CC(CF3)O*": 2.6, "F*": 0.43, "CCO*": 0.14}, "most_limiting_step": "CH3* → CH3(g), in the dose and purge of Al(CH3)3. Its barrier on the bare face is 1.70 eV. Made ten times faster both ways, it raises the growth a few cycles later from 0.072 to 0.24, the most of 6 tried that pile up no residue. Over the last 20 of 200 more cycles the mean growth is 0.24 with that haste, and 0.076 without."}}, "optB88-vdW": {"outcomes": {"50 °C": "no growth of Cu", "75 to 100 °C": "self-limited growth", "125 °C": "self-limited growth, with solid C favoured", "150 to 175 °C": "no growth of Cu, with solid C favoured", "200 to 350 °C": "self-limited growth, with solid C favoured", "375 °C": "growth, with solid C favoured; the co-reactant by itself, from the clean face, goes on depositing its own metal", "400 °C": "no growth of Cu, with solid AlF3 favoured; the co-reactant by itself, from the clean face, goes on depositing its own metal", "425 to 525 °C": "no growth of Cu, with solid C favoured; the co-reactant by itself, from the clean face, goes on depositing its own metal", "550 to 600 °C": "the cycles deposit an excess of the co-reactant's metal, with solid C favoured; the co-reactant by itself, from the clean face, goes on depositing its own metal", "625 to 650 °C": "the cycles deposit an excess of the co-reactant's metal, off the film's composition, with solid C favoured; the co-reactant by itself, from the clean face, goes on depositing its own metal"}, "°C": [100, 150, 200, 250, 300, 350, 400], "Cu in a cycle": [0.31, 0.12, 0.23, 0.71, 1.6, 2.1, 0], "Cu from the precursor alone, with no sink for its carbon": [0, 0, 0, 0, 0, 0, 0], "Cu from the precursor alone, if its residues can form solids, and its carbon graphite, with no barrier": [0, 0, 0, 0, 0, 0, 0], "atoms from Al(CH3)3 alone, in one dose after a long exposure of the clean face": [0, 0, 0, 0, 0.02, 0.3, 2.9], "atoms a nm² in a cycle with longer doses of Al(CH3)3": {"350 °C, where a longer dose's amounts are still changing": {"times as long": [1, 10, 100], "Cu": [2.1, 2.3, 2.7], "Al": [0, 0.92, 21]}}, "still_changing_in_the_last_cycle": "100 to 150 and 575 °C", "earlier_cycles_that_did_grow_where_the_last_doesn't,_if_ten_or_more": {"150 °C": 43, "175 °C": 36, "400 °C": 12}, "where_the_layer_swings_from_cycle_to_cycle_so_that_the_last_ones'_mean_is_given": "600 to 650 °C", "C left in broken ligands by its first dose": [0.4, 4.8, 12, 14, 14, 14, 13], "at_50_°C_where_the_cycles_give_no_growth": {"left_on_each_nm2": {"CH3*": 7.6}, "most_limiting_step": "CH3* → CH3(g), in the dose and purge of Cu(hfac)2. Its barrier on the bare face is 1.55 eV. Made ten times faster both ways, it raises the growth a few cycles later from 0.04 to 0.19, the most of 6 tried that pile up no residue. Over the last 20 of 200 more cycles the mean growth is 0.19 with that haste, and 0.04 without."}}, "RPBE": {"outcomes": {"50 to 225 °C": "no growth of Cu", "250 to 300 °C": "no growth of Cu, with solid C favoured", "325 to 350 °C": "no growth of Cu, with solid Cu9Al4 favoured", "375 °C": "no growth of Cu, with solid C favoured", "400 to 500 °C": "no growth of Cu, with solid Cu9Al4 favoured; the co-reactant by itself, from the clean face, goes on depositing its own metal", "525 to 650 °C": "the cycles deposit an excess of the co-reactant's metal, with solid C favoured; the co-reactant by itself, from the clean face, goes on depositing its own metal"}, "°C": [100, 150, 200, 250, 300, 350, 400], "Cu in a cycle": [0, 0, 0, 0, 0, 0, 0], "Al in a cycle": [0, 0, 0, 0, 0, 0, 0.24], "Cu from the precursor alone, with no sink for its carbon": [0, 0, 0, 0, 0, 0, 0], "Cu from the precursor alone, if its residues can form solids, and its carbon graphite, with no barrier": [0, 0, 0, 0, 0, 0, 0], "atoms from Al(CH3)3 alone, in one dose after a long exposure of the clean face": [0, 0, 0, 0, 0, 0.06, 0.24], "still_changing_in_the_last_cycle": "375 and 475 to 600 °C", "C left in broken ligands by its first dose": [0, 0, 0, 0, 0, 0, 0], "at_400_°C_where_the_cycles_give_no_growth": {"left_on_each_nm2": {"Al*": 13, "Al(CH3)*": 0.66}, "most_limiting_step": "The face is still slowly filling with C, of which the doses remove less than they bring."}}, "rev-vdW-DF2, if every adsorbate crowds every other": {"50 to 100 °C": "no growth of Cu", "125 to 575 °C": "no growth of Cu, with solid C favoured", "600 to 650 °C": "no growth of Cu, with solid AlF3 favoured"}}, "one_simulated_cycle": {"about": "Cycle 100 of rev-vdW-DF2's simulation at 300 °C, on each nm². Only the largest amounts are given.", "doses": [{"dose": "Cu(hfac)2", "gases_given_off_less_taken_up": {"Cu(hfac)2(g)": -1.3, "Al(hfac)(CH3)2(g)": 0.13, "Al(CH3)3(g)": 0.091}, "left_after_its_purge": {"Al*": 3.3, "CF3C(O)CC(CF3)O*": 2.8, "Al(hfac)*": 2.5, "CCO*": 0.25, "F*": 0.072}}, {"dose": "Al(CH3)3", "gases_given_off_less_taken_up": {"Al(CH3)3(g)": -2.7, "CH3(g)": 2.6, "Al(hfac)(CH3)2(g)": 2.5}, "left_after_its_purge": {"Al*": 5.5, "CF3C(O)CC(CF3)O*": 2.7, "Al(CH3)*": 0.53, "CCO*": 0.25, "F*": 0.074}}]}, "simulated_window_up_to_400_°C": {"rev-vdW-DF2": "none", "r²SCAN+rVV10": "none", "optB88-vdW": "75 to 100 °C", "RPBE": "none", "agreement": "The functionals disagree on whether there is one.", "rev-vdW-DF2, if every adsorbate crowds every other": "none", "what the precursor's own deposition leaves of each window if its carbon can also become graphite with no barrier": {"optB88-vdW": "75 to 100 °C"}, "self-limited growth, without the window's other conditions": {"rev-vdW-DF2": "225 to 350 °C", "r²SCAN+rVV10": "125 to 200 °C", "optB88-vdW": "75 to 125 and 200 to 350 °C", "RPBE": "none"}}}